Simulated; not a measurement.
{"formula": "Sc2HfAs2", "space_group": "P4/mbm", "property": "magnetic moments under pressure", "method": {"name": "r²SCAN, from cells of slightly less and more volume with the shape and atoms relaxed, at 0 K", "program": "dft", "known_error": "In our tests of r²SCAN on three strongly magnetic metals, the net moment's fall with pressure was within 12% of the measured one in two of them, but three times too small in YFe₂, and in 29 crystals whose d ln m/d ln V was 1 or more, another meta-GGA found no magnetic order in half, and typically differed by a factor of two in the rest."}, "notes": ["The values leave out spin–orbit coupling."], "caution": "The crystal's structure or ground state is in some doubt; see the notes after the results.", "structure": {"cell": {"a": 7.218, "c": 3.713}, "sites": [["Sc", "4g", 0.1541, 0.6541, 0], ["Hf", "2b", 0, 0, 0.5], ["As", "4h", 0.3487, 0.8487, 0.5]], "relaxed_in": "r²SCAN", "starting_structure": "a calculated one from the Alexandria database"}, "values": {"log_moment_slope_with_log_volume": 2.28, "hydrostatic_bulk_modulus_GPa": 105}, "ground_state": {"method": "r²SCAN", "program": "dft", "energy_above_hull_meV_per_atom": 105, "magnetic_order": "antiferromagnetic"}, "notes_on_the_results": {"notes": ["With 2% less and more volume (steps of 0.02 in ln V), and the shape and atoms relaxed, in the same magnetic order, the pressure changes by +2.18 and −2.00 GPa, which is a bulk modulus of 105 GPa. Each 1% of volume changes a by 0.30% and c by 0.40%.", "The integral of the spin density's size, which is 0.18 μB per atom, changes by −4.54% when squeezed and by +4.58% when stretched, so d ln m/d ln V is 2.28.", "The remaining notes are on the crystal's structure and ground state.", "DFT often gives a metal weak moments that the real one lacks, so this one's may not be real."]}, "run_times": {"this_property": ["r²SCAN relaxation in a fixed cell, 5 runs (10 atoms, 448 k-points, spin-polarised): from 45 s (2 steps) to 77 s (4 steps) on 16 vCPUs (Intel Xeon), summing to 4.5 min."]}}